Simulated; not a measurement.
{"formula": "CuP10", "space_group": "P-1", "property": "vacancy", "of": {"defect": "Cu vacancy", "site": ["Cu", "2i", 0.2262, 0.823, 0.7524], "charge": 0}, "method": {"name": "r²SCAN+rVV10 supercell, relaxed in a fixed cell", "program": "dft", "known_error": "In 25 pure metals the vacancy's energy was 0.3 eV from the measured one on average and up to 1.1 eV off, and five vacancies other than O's in compounds with a gap were 0.2 to 1.1 eV too low; no alloy or metallic compound was checked, and of magnetic compounds only two oxides, whose O vacancies were 0.3 and 0.9 eV too high."}, "notes": ["It is in a supercell of 88 atoms that repeats every 12.9 Å.", "In the compound the chemical potential of Cu is at most its element's, and wherever it is lower, the vacancy costs less by as much.", "This functional tends to spread holes that may really be localised, with a distortion and a deep level, and no starting structure was made to localise a single one.", "Only the neutral defect was calculated, though in a crystal with a gap a charged one may cost less.", "An element's sites are numbered in the order in which the structure lists them.", "The remaining notes are on the crystal's structure and ground state.", "The gap in r²SCAN+rVV10 is typically 20 to 30% too narrow, by our tests."], "values": {"formation_energy_with_its_atom_put_in_its_element_eV": 1.46, "the_same_with_no_atom_moved_eV": 1.67, "element_as": "fcc Cu (space group Fm-3m)", "change_of_net_moment_muB": null}, "structure": {"cell": {"a": 7.114, "b": 11.495, "c": 11.83, "alpha": 68.08, "beta": 83.5, "gamma": 84.02}, "sites": [["Cu", "2i", 0.2294, 0.1176, 0.468], ["Cu", "2i", 0.2262, 0.823, 0.7524], ["P", "2i", 0.0542, 0.3203, 0.9201], ["P", "2i", 0.0547, 0.5482, 0.6916], ["P", "2i", 0.0619, 0.8305, 0.462], ["P", "2i", 0.0672, 0.1018, 0.2005], ["P", "2i", 0.1626, 0.8968, 0.2638], ["P", "2i", 0.1672, 0.6307, 0.5004], ["P", "2i", 0.1725, 0.1276, 0.0086], ["P", "2i", 0.1848, 0.355, 0.7338], ["P", "2i", 0.2258, 0.4393, 0.9776], ["P", "2i", 0.2491, 0.2044, 0.259], ["P", "2i", 0.2504, 0.9054, 0.5453], ["P", "2i", 0.239, 0.6117, 0.795], ["P", "2i", 0.4796, 0.4271, 0.2918], ["P", "2i", 0.4892, 0.6497, 0.0567], ["P", "2i", 0.4766, 0.9063, 0.2677], ["P", "2i", 0.4881, 0.1594, 0.5327], ["P", "2i", 0.4794, 0.6381, 0.5127], ["P", "2i", 0.4849, 0.1471, 0.0131], ["P", "2i", 0.4925, 0.8862, 0.7923], ["P", "2i", 0.5002, 0.6278, 0.2487]], "relaxed_in": "r²SCAN+rVV10", "starting_structure": "a calculated one from the Materials Project"}, "ground_state": {"method": "r²SCAN+rVV10", "program": "dft", "energy_above_hull_meV_per_atom": 0, "magnetic_order": "none"}, "notes_on_the_results": {"notes": ["Of the sites that DFT relaxed, the cheapest is Cu2.", "Relaxing moves the nearest atoms: 4 P by between 0.09 Å inwards and 0.02 Å outwards.", "It has no moment in this cell, where both spins share an odd number of electrons equally, though a lone vacancy would have at least one unpaired. The crystal's gap in r²SCAN+rVV10 is 1.14 eV, and the vacancy leaves 1.0 holes in the valence band or near it.", "A learned potential (PET-OMat) gave DFT its first guesses, and found no other low minimum by pushing the atoms around this vacancy. Eight further starting structures for DFT had a new bond between two of the vacancy's anions. Those gave no clearly lower form. Also relaxed: Cu1, 0.16 eV higher (its largest move is P's 0.30 Å)."]}, "run_times": {"this_property": ["The learned potential PET-OMat, relaxations of a supercell with a vacancy (87 atoms, 2 defect positions): 47 s on 16 vCPUs (AMD EPYC).", "r²SCAN+rVV10 relaxation in a fixed cell, 23 runs (4 k-points): from 26 s (88 atoms, 6 steps) to 1.8 min (87 atoms, spin-polarised, 6 steps) on 16 vCPUs, summing to 22 min.", "r²SCAN+rVV10 single point, 29 runs: from 9 s (44 atoms, 8 k-points) to 3.5 min (87 atoms, 12 k-points, spin-polarised) on 16 vCPUs, summing to 25 min.", "Together these used 13 vCPU-hours.", "Its runs, timed or not, include those on the perfect crystal, but not any shared ones behind its element's energy."]}}